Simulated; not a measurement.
{"fragment": "NH3", "formula": "H3N", "face": "PtSi(011)", "about": "Part of a network of reactions for the thermal atomic layer deposition of PtSi on itself. The slab was cut from the crystal at rev-vdW-DF2's lattice (a = 5.657, b = 3.626, c = 5.967 Å), and is 8.2 Å thick, with its lowest 50% of atoms held and Si outermost. In rev-vdW-DF2 it had the lowest surface energy of 37 endings of 9 low-index faces that aren't polar, each in its smallest cell, at chemical potentials midway between those of the film's equilibria with its two neighbouring solids. In rev-vdW-DF2's tests of this slab with Cl, CO and an adatom, a finer k-mesh than the energies' moved an energy of adsorption by up to 0.02 eV (1.4%), and more held layers by 0.11 eV (9.7%), where the percentages are of those energies' mean size.", "method": "Plane-wave PAW DFT. rev-vdW-DF2 made the structures and vibrations, from starts that learned potentials proposed, and r²SCAN+rVV10, optB88-vdW and RPBE are single points on those structures. optB88-vdW is close kin to rev-vdW-DF2, so their agreement shows little, and RPBE has no dispersion, so it binds large fragments too weakly. A star marks what is adsorbed. Each fragment is alone in its cell on a clean face, where a film that grows is crowded and rough. Energies are electronic, with no zero-point energy unless they say so. The slab is Pt48Si48, with its lowest 48 atoms held, in a cell of 1.58 nm² by 22.5 Å, with a dipole correction. Its k-mesh is 2×2 shifted for structures and 2×2 shifted for energies, which are extrapolated from a Gaussian smearing of 0.2 eV. Each energy had a search for lower electronic states. rev-vdW-DF2's also tested for a magnet, and the other methods have spin only where it found one. Free molecules and solids were relaxed in rev-vdW-DF2 too, in cells and meshes of their own, and each method has one cutoff for them and the slab. Atoms count as bonded within 1.22 times the sum of their covalent radii plus 0.1 Å, and hollows of different stacking aren't told apart. Wavenumbers are with the slab held still, so by the reduced mass the stretch of a bond to one of its atoms is too low, by up to about half where that atom is much the lighter.", "search": "The learned potential PET-MAD relaxed 32 starts, which were made by docking it at random sites. It then tried 16 changes to the lowest. Another learned potential relaxed 96 more starts. DFT relaxed 2 of the proposed structures.", "known_errors": ["Against 9 binding energies of H, O and small molecules on Ru, Rh and Ir, derived from measurements, the mean absolute error was 0.33 eV (29% of the mean size) in rev-vdW-DF2, 0.49 (43%) in r²SCAN+rVV10, 0.33 (29%) in optB88-vdW and 0.29 (25%) in RPBE. In rev-vdW-DF2, all of them were too strong. RPBE's error is mostly that of NH₃ and two alkanes, which it binds too weakly or not at all. In rev-vdW-DF2, 7 differences between them of over 0.2 eV (0.61 on average) were 25% off, and 100% had the right sign. So rev-vdW-DF2 missed our pass mark (0.2 eV and 25%, with differences under 50% off and 85% right in sign). Trends between faces are barely tested. No measured case had a halogen, a precursor or a large ligand, or was on Mo or a compound.", "A random 75 early fragments were searched again, about three times as hard and from another seed. In rev-vdW-DF2 that found a state over 0.1 eV lower (3% of a mean formation energy) in 6 of them, by at most 0.8 eV. The larger ones among them had had about 50 to 65 starts on PET-MAD, where later ones have 112."], "adsorption_energy_eV": {"reaction": "NH3(g) → NH3*", "rev-vdW-DF2": -1.19, "r²SCAN+rVV10": -1.42, "optB88-vdW": -1.15, "RPBE": -0.78, "range": "0.64 eV, 56% of their mean size (0.27 eV without RPBE)", "signs": "agree"}, "desorption": {"about": "Whole, by detailed balance with an ideal gas, assuming that every collision sticks with no barrier, on 15 sites a nm². It may react sooner. The adsorbate's atoms vibrate harmonically on a rigid slab, with imaginary modes and those under 50 cm⁻¹ raised to that, which understates the entropy of what is loosely bound.", "°C": [200, 300, 400], "rev-vdW-DF2_zero_point_change_on_adsorbing_eV": 0.12, "free_energy_of_adsorption_at_10_Pa_eV": {"rev-vdW-DF2": [-0.01, 0.22, 0.44], "r²SCAN+rVV10": [-0.24, -0.01, 0.21], "optB88-vdW": [0.03, 0.25, 0.48], "RPBE": [0.4, 0.62, 0.85]}, "log10_rate_constant_per_s": {"rev-vdW-DF2": [4.2, 6.2, 7.5], "r²SCAN+rVV10": [1.7, 4.1, 5.8], "optB88-vdW": [4.6, 6.5, 7.8], "RPBE": [8.5, 9.7, 10.6], "range": [6.8, 5.6, 4.8], "range_without_RPBE": [2.9, 2.4, 2.0]}}, "in_rev-vdW-DF2": {"bonded": "N to 1 Si", "bonds_to_the_slab_Å": {"N1–Si(s)": [1.95]}, "own_bonds_Å": {"N1–H2": 1.03, "N1–H3": 1.03, "N1–H4": 1.03}, "bader_charge_e": 0.03, "bader_charges_e": {"N1": -1.23, "H2": 0.42, "H3": 0.42, "H4": 0.42}, "work_function_eV": {"clean": 5.07, "with_it": 4.27}, "largest_move_of_a_slab_atom_Å": 0.23, "wavenumbers_cm-1": "85 114 138 382 733 737 1268 1564 1568 3264 3367 3383", "structure_Å": "N1 0.00 0.00 1.65; H2 -0.76 -0.49 2.15; H3 0.17 0.92 2.09; H4 0.86 -0.56 1.73; Si(s) -0.43 0.22 -0.24"}, "run_times": ["a search for a fragment's poses with the learned potential PET-MAD (100 atoms): 108 s on 16 vCPUs (AMD EPYC).", "relaxations with a learned potential, and not DFT (100 atoms): 13 s on one shared H100.", "rev-vdW-DF2 relaxation of a slab, 3 runs (96 to 100 atoms): 43 to 153 s each on 16 vCPUs (AMD EPYC, Intel Xeon).", "rev-vdW-DF2 single point on a slab, with a search for lower electronic states, 3 runs (96 to 100 atoms): 43 to 395 s each on 16 vCPUs (AMD EPYC).", "r²SCAN+rVV10 single point on a slab, with a search for lower electronic states, 2 runs (96 to 100 atoms): 182 to 204 s each on 16 vCPUs (AMD EPYC, Intel Xeon).", "optB88-vdW single point on a slab, with a search for lower electronic states, 2 runs (96 to 100 atoms): 54 to 58 s each on 16 vCPUs (AMD EPYC, Intel Xeon).", "RPBE single point on a slab, with a search for lower electronic states, 2 runs (96 to 100 atoms): 36 to 40 s each on 16 vCPUs (AMD EPYC, Intel Xeon).", "rev-vdW-DF2 force constants of an adsorbate by finite differences in the DFT code (100 atoms): 445 s on 16 vCPUs (AMD EPYC)."]}